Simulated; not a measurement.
{"material": "amorphous B₀.₅Si₀.₅O₀.₇N₀.₇ on 4H-SiC", "family": "amorphous insulators on GaN and silicon carbide", "design": {"channel": "4H-SiC", "host": "B", "guest": "Si", "share": 0.5, "nitrogen": 0.5}, "what": "one periodic stack of amorphous B₀.₅Si₀.₅O₀.₇N₀.₇ and 4H-SiC(0001), with two interfaces", "formula": "B27C120H24N43O42Si147", "method": "Quenched from the melt with the learned potential PET-MAD, and partly relaxed in r²SCAN with the channel's inner planes held. The barriers use this stack's line-up, HSE06 edges for the channel, and dielectric-dependent PBE0 edges for the vibrating glass. The channel is two mirrored halves, whose backs are capped with hydrogen and face each other across a gap.", "check_against_measurements": {"summary": "Barriers for holes were compared with 18 photoemission values from three groups, mostly of simple oxides on GaN. A change of insulator within one group's values was 0.63 eV off, against 1.03 eV for predicting no change, but among the metal oxides alone it was hardly better than predicting no change. Barriers for electrons failed the same check (1.6 eV off, no better than no change), and oxynitrides, the interface's own dipole and the other properties are unchecked.", "properties": {"barrier for holes": {"bar": "missed, with an error in a change of 0.63 eV, where 0.5 was allowed and predicting no change gives 1.03", "least_change_taken_as_resolved": "0.65 eV"}}, "failed": {"barrier for electrons": "an error in a change of 1.63 eV, against a bar of 0.50 and 1.60 for predicting no change"}}, "known_limit": "Against 12 measured cases on GaN and SiC, ten of this method's conduction edges were within about 0.8 eV, as often high as low. MgO's was about 3 eV too low, and that of an oxide of Al and Ti 1.5 eV too high. So a change in the barrier for electrons between insulators was no better than predicting none.", "caveats": ["By our own rule, a cell is partly crystallised if its cations' strongest Bragg peak is over half a perfect crystal's. Glassy ones have 0.15 to 0.4 of it, and some lie between.", "The hybrid's gaps of these glasses can miss those of real films by about 2 eV either way. Silica's is 9.9 eV against a measured 8.9 (Afanas'ev and Stesmans, 2000), and MgO's barriers on GaN are 2.3 eV for holes and 0.1 for electrons, against a measured 1.2 and 2.8 (Supardan and colleagues, 2019)."], "against_photoemission": "This very pair wasn't compared. In the check's SiO₂ on 4H-SiC, the insulator's conduction edge over the channel's valence edge is 0.13 eV above one group's measured value, and the barrier for holes is 0.88 eV above one group's measured value. Nitrogen moves the valence edge, and this design may miss by another amount.", "quench_ps": 13.8, "partly_crystallised": false, "strongest_bragg_peak_of_the_cations": 0.162, "barriers_ev": {"electrons": 3.25, "holes": 0.322}, "r2scan_gap_at_one_k_point_ev": 0.937, "largest_force_left_ev_angstrom": 0.057, "structure_from_learned_potential": {"lattice_angstrom": [[9.228, 5.328, 0.0], [-9.228, 5.328, 0.0], [0.0, 0.0, 47.345]], "sites_fractional": [["Si", 0.0081, 0.5015, 0.5786], ["Si", 0.1794, 0.8394, 0.5775], ["Si", 0.0071, 0.0016, 0.5804], ["Si", 0.1604, 0.3261, 0.5791], ["Si", 0.3344, 0.6597, 0.5788], ["Si", 0.3383, 0.1675, 0.5783], ["Si", 0.4992, 0.5033, 0.577], ["Si", 0.67, 0.8337, 0.5773], ["Si", 0.5103, 0.0085, 0.5787], ["Si", 0.671, 0.3451, 0.5798], ["Si", 0.8379, 0.6756, 0.5807], ["Si", 0.8345, 0.1721, 0.5779], ["C", 0.1719, 0.6685, 0.5659], ["C", 0.3424, 0.0049, 0.5642], ["C", 0.1703, 0.1666, 0.5662], ["C", 0.3296, 0.4943, 0.5646], ["C", 0.5017, 0.834, 0.5668], ["C", 0.5028, 0.3369, 0.566], ["C", 0.6706, 0.6677, 0.565], ["C", 0.8382, 0.0034, 0.5665], ["C", 0.6707, 0.1751, 0.5655], ["C", 0.8406, 0.5077, 0.5676], ["C", 0.0068, 0.8363, 0.5667], ["C", 0.0011, 0.3336, 0.5641], ["Si", 0.1675, 0.6666, 0.5256], ["Si", 0.335, 0.0009, 0.525], ["Si", 0.1671, 0.1667, 0.5258], ["Si", 0.3318, 0.4984, 0.5252], ["Si", 0.4997, 0.8333, 0.526], ["Si", 0.5003, 0.3335, 0.5256], ["Si", 0.6677, 0.6667, 0.5253], ["Si", 0.8348, 0.001, 0.5259], ["Si", 0.6672, 0.1685, 0.5255], ["Si", 0.8346, 0.5015, 0.5263], ["Si", 0.0009, 0.8339, 0.5261], ["Si", 0.0002, 0.3333, 0.525], ["C", 0.1667, 0.5, 0.5125], ["C", 0.3333, 0.8333, 0.5125], ["C", 0.1667, 1.0, 0.5125], ["C", 0.3333, 0.3333, 0.5125], ["C", 0.5, 0.6667, 0.5125], ["C", 0.5, 0.1667, 0.5125], ["C", 0.6667, 0.5, 0.5125], ["C", 0.8333, 0.8333, 0.5125], ["C", 0.6667, 1.0, 0.5125], ["C", 0.8333, 0.3333, 0.5125], ["C", 0.0, 0.6667, 0.5125], ["C", 0.0, 0.1667, 0.5125], ["Si", 0.1667, 0.5, 0.4725], ["Si", 0.3333, 0.8333, 0.4725], ["Si", 0.1667, 1.0, 0.4725], ["Si", 0.3333, 0.3333, 0.4725], ["Si", 0.5, 0.6667, 0.4725], ["Si", 0.5, 0.1667, 0.4725], ["Si", 0.6667, 0.5, 0.4725], ["Si", 0.8333, 0.8333, 0.4725], ["Si", 0.6667, 1.0, 0.4725], ["Si", 0.8333, 0.3333, 0.4725], ["Si", 0.0, 0.6667, 0.4725], ["Si", 0.0, 0.1667, 0.4725], ["C", 0.1667, 0.6667, 0.4591], ["C", 0.3333, 0.0, 0.4591], ["C", 0.1667, 0.1667, 0.4591], ["C", 0.3333, 0.5, 0.4591], ["C", 0.5, 0.8333, 0.4591], ["C", 0.5, 0.3333, 0.4591], ["C", 0.6667, 0.6667, 0.4591], ["C", 0.8333, 0.0, 0.4591], ["C", 0.6667, 0.1667, 0.4591], ["C", 0.8333, 0.5, 0.4591], ["C", 0.0, 0.8333, 0.4591], ["C", 0.0, 0.3333, 0.4591], ["Si", 0.1667, 0.6667, 0.4193], ["Si", 0.3333, 0.0, 0.4193], ["Si", 0.1667, 0.1667, 0.4193], ["Si", 0.3333, 0.5, 0.4193], ["Si", 0.5, 0.8333, 0.4193], ["Si", 0.5, 0.3333, 0.4193], ["Si", 0.6667, 0.6667, 0.4193], ["Si", 0.8333, 0.0, 0.4193], ["Si", 0.6667, 0.1667, 0.4193], ["Si", 0.8333, 0.5, 0.4193], ["Si", 0.0, 0.8333, 0.4193], ["Si", 0.0, 0.3333, 0.4193], ["C", 1.0, 0.5, 0.4061], ["C", 0.1667, 0.8333, 0.4061], ["C", 0.0, 0.0, 0.4061], ["C", 0.1667, 0.3333, 0.4061], ["C", 0.3333, 0.6667, 0.4061], ["C", 0.3333, 0.1667, 0.4061], ["C", 0.5, 0.5, 0.4061], ["C", 0.6667, 0.8333, 0.4061], ["C", 0.5, 1.0, 0.4061], ["C", 0.6667, 0.3333, 0.4061], ["C", 0.8333, 0.6667, 0.4061], ["C", 0.8333, 0.1667, 0.4061], ["Si", 1.0, 0.5, 0.3661], ["Si", 0.1667, 0.8333, 0.3661], ["Si", 0.0, 0.0, 0.3661], ["Si", 0.1667, 0.3333, 0.3661], ["Si", 0.3333, 0.6667, 0.3661], ["Si", 0.3333, 0.1667, 0.3661], ["Si", 0.5, 0.5, 0.3661], ["Si", 0.6667, 0.8333, 0.3661], ["Si", 0.5, 1.0, 0.3661], ["Si", 0.6667, 0.3333, 0.3661], ["Si", 0.8333, 0.6667, 0.3661], ["Si", 0.8333, 0.1667, 0.3661], ["C", 0.1667, 0.6667, 0.3528], ["C", 0.3333, 0.0, 0.3528], ["C", 0.1667, 0.1667, 0.3528], ["C", 0.3333, 0.5, 0.3528], ["C", 0.5, 0.8333, 0.3528], ["C", 0.5, 0.3333, 0.3528], ["C", 0.6667, 0.6667, 0.3528], ["C", 0.8333, 0.0, 0.3528], ["C", 0.6667, 0.1667, 0.3528], ["C", 0.8333, 0.5, 0.3528], ["C", 0.0, 0.8333, 0.3528], ["C", 0.0, 0.3333, 0.3528], ["H", 0.1667, 0.6667, 0.3302], ["H", 0.3333, 0.0, 0.3302], ["H", 0.1667, 0.1667, 0.3302], ["H", 0.3333, 0.5, 0.3302], ["H", 0.5, 0.8333, 0.3302], ["H", 0.5, 0.3333, 0.3302], ["H", 0.6667, 0.6667, 0.3302], ["H", 0.8333, 0.0, 0.3302], ["H", 0.6667, 0.1667, 0.3302], ["H", 0.8333, 0.5, 0.3302], ["H", 0.0, 0.8333, 0.3302], ["H", 0.0, 0.3333, 0.3302], ["Si", 0.9932, 0.4922, 0.9996], ["Si", 0.1682, 0.8341, 0.0], ["Si", 0.9975, 0.9946, 0.0004], ["Si", 0.1512, 0.3182, 0.9984], ["Si", 0.3314, 0.6664, 0.9993], ["Si", 0.334, 0.1682, 0.0007], ["Si", 0.5007, 0.5073, 0.9991], ["Si", 0.6677, 0.8363, 0.0019], ["Si", 0.5016, 0.0024, 0.0014], ["Si", 0.6701, 0.3436, 0.9997], ["Si", 0.8381, 0.665, 0.9986], ["Si", 0.8263, 0.1616, 0.003], ["C", 0.1634, 0.6629, 0.012], ["C", 0.3346, 0.0021, 0.0134], ["C", 0.1647, 0.163, 0.0129], ["C", 0.3255, 0.4942, 0.0107], ["C", 0.4977, 0.8322, 0.0146], ["C", 0.4997, 0.3379, 0.0121], ["C", 0.67, 0.6684, 0.0126], ["C", 0.8339, 1.0, 0.0144], ["C", 0.6648, 0.171, 0.0135], ["C", 0.8355, 0.5021, 0.0141], ["C", 0.0005, 0.8318, 0.0131], ["C", 0.9955, 0.3292, 0.0137], ["Si", 0.166, 0.6658, 0.0527], ["Si", 0.3336, 0.0003, 0.0534], ["Si", 0.1664, 0.1663, 0.0531], ["Si", 0.3315, 0.4987, 0.0523], ["Si", 0.4991, 0.8328, 0.0538], ["Si", 0.5002, 0.3347, 0.0529], ["Si", 0.6675, 0.6668, 0.053], ["Si", 0.8335, 0.9998, 0.054], ["Si", 0.6662, 0.1678, 0.0536], ["Si", 0.8341, 0.5009, 0.0534], ["Si", 1.0, 0.8327, 0.0531], ["Si", 0.9996, 0.333, 0.0536], ["C", 0.1667, 0.5, 0.0664], ["C", 0.3333, 0.8333, 0.0664], ["C", 0.1667, 1.0, 0.0664], ["C", 0.3333, 0.3333, 0.0664], ["C", 0.5, 0.6667, 0.0664], ["C", 0.5, 0.1667, 0.0664], ["C", 0.6667, 0.5, 0.0664], ["C", 0.8333, 0.8333, 0.0664], ["C", 0.6667, 1.0, 0.0664], ["C", 0.8333, 0.3333, 0.0664], ["C", 0.0, 0.6667, 0.0664], ["C", 0.0, 0.1667, 0.0664], ["Si", 0.1667, 0.5, 0.1064], ["Si", 0.3333, 0.8333, 0.1064], ["Si", 0.1667, 1.0, 0.1064], ["Si", 0.3333, 0.3333, 0.1064], ["Si", 0.5, 0.6667, 0.1064], ["Si", 0.5, 0.1667, 0.1064], ["Si", 0.6667, 0.5, 0.1064], ["Si", 0.8333, 0.8333, 0.1064], ["Si", 0.6667, 1.0, 0.1064], ["Si", 0.8333, 0.3333, 0.1064], ["Si", 0.0, 0.6667, 0.1064], ["Si", 0.0, 0.1667, 0.1064], ["C", 0.1667, 0.6667, 0.1197], ["C", 0.3333, 0.0, 0.1197], ["C", 0.1667, 0.1667, 0.1197], ["C", 0.3333, 0.5, 0.1197], ["C", 0.5, 0.8333, 0.1197], ["C", 0.5, 0.3333, 0.1197], ["C", 0.6667, 0.6667, 0.1197], ["C", 0.8333, 0.0, 0.1197], ["C", 0.6667, 0.1667, 0.1197], ["C", 0.8333, 0.5, 0.1197], ["C", 0.0, 0.8333, 0.1197], ["C", 0.0, 0.3333, 0.1197], ["Si", 0.1667, 0.6667, 0.1596], ["Si", 0.3333, 0.0, 0.1596], ["Si", 0.1667, 0.1667, 0.1596], ["Si", 0.3333, 0.5, 0.1596], ["Si", 0.5, 0.8333, 0.1596], ["Si", 0.5, 0.3333, 0.1596], ["Si", 0.6667, 0.6667, 0.1596], ["Si", 0.8333, 0.0, 0.1596], ["Si", 0.6667, 0.1667, 0.1596], ["Si", 0.8333, 0.5, 0.1596], ["Si", 0.0, 0.8333, 0.1596], ["Si", 0.0, 0.3333, 0.1596], ["C", 1.0, 0.5, 0.1727], ["C", 0.1667, 0.8333, 0.1727], ["C", 0.0, 0.0, 0.1727], ["C", 0.1667, 0.3333, 0.1727], ["C", 0.3333, 0.6667, 0.1727], ["C", 0.3333, 0.1667, 0.1727], ["C", 0.5, 0.5, 0.1727], ["C", 0.6667, 0.8333, 0.1727], ["C", 0.5, 1.0, 0.1727], ["C", 0.6667, 0.3333, 0.1727], ["C", 0.8333, 0.6667, 0.1727], ["C", 0.8333, 0.1667, 0.1727], ["Si", 1.0, 0.5, 0.2127], ["Si", 0.1667, 0.8333, 0.2127], ["Si", 0.0, 0.0, 0.2127], ["Si", 0.1667, 0.3333, 0.2127], ["Si", 0.3333, 0.6667, 0.2127], ["Si", 0.3333, 0.1667, 0.2127], ["Si", 0.5, 0.5, 0.2127], ["Si", 0.6667, 0.8333, 0.2127], ["Si", 0.5, 1.0, 0.2127], ["Si", 0.6667, 0.3333, 0.2127], ["Si", 0.8333, 0.6667, 0.2127], ["Si", 0.8333, 0.1667, 0.2127], ["C", 0.1667, 0.6667, 0.226], ["C", 0.3333, 0.0, 0.226], ["C", 0.1667, 0.1667, 0.226], ["C", 0.3333, 0.5, 0.226], ["C", 0.5, 0.8333, 0.226], ["C", 0.5, 0.3333, 0.226], ["C", 0.6667, 0.6667, 0.226], ["C", 0.8333, 0.0, 0.226], ["C", 0.6667, 0.1667, 0.226], ["C", 0.8333, 0.5, 0.226], ["C", 0.0, 0.8333, 0.226], ["C", 0.0, 0.3333, 0.226], ["H", 0.1667, 0.6667, 0.2486], ["H", 0.3333, 0.0, 0.2486], ["H", 0.1667, 0.1667, 0.2486], ["H", 0.3333, 0.5, 0.2486], ["H", 0.5, 0.8333, 0.2486], ["H", 0.5, 0.3333, 0.2486], ["H", 0.6667, 0.6667, 0.2486], ["H", 0.8333, 0.0, 0.2486], ["H", 0.6667, 0.1667, 0.2486], ["H", 0.8333, 0.5, 0.2486], ["H", 0.0, 0.8333, 0.2486], ["H", 0.0, 0.3333, 0.2486], ["N", 0.2058, 0.8466, 0.965], ["Si", 0.9853, 0.1432, 0.6929], ["B", 0.3233, 0.1851, 0.6982], ["B", 0.7581, 0.7847, 0.6268], ["O", 0.0042, 0.2879, 0.8348], ["B", 0.3866, 0.5312, 0.7724], ["Si", 0.7132, 0.9034, 0.675], ["O", 0.9193, 0.6217, 0.7116], ["O", 0.3834, 0.2675, 0.7218], ["Si", 0.3539, 0.0099, 0.6255], ["Si", 0.6846, 0.1321, 0.6354], ["Si", 0.471, 0.9079, 0.8494], ["O", 0.5421, 0.0829, 0.8448], ["B", 0.0166, 0.969, 0.6462], ["N", 0.7459, 0.3747, 0.7172], ["Si", 0.5694, 0.6745, 0.7142], ["B", 0.5281, 0.7871, 0.8975], ["N", 0.5227, 0.8777, 0.881], ["O", 0.6859, 0.3806, 0.9663], ["N", 0.8294, 0.9823, 0.7028], ["O", 0.6456, 0.1273, 0.7149], ["O", 0.3404, 0.1468, 0.6129], ["O", 0.0762, 0.8794, 0.9242], ["N", 0.9572, 0.4466, 0.9635], ["N", 0.65, 0.2232, 0.7644], ["O", 0.5117, 0.5503, 0.9648], ["Si", 0.7183, 0.8766, 0.8238], ["Si", 0.7188, 0.4248, 0.6467], ["O", 0.1941, 0.7657, 0.6936], ["N", 0.1222, 0.2595, 0.7168], ["B", 0.9603, 0.6561, 0.8964], ["Si", 0.906, 0.5046, 0.7363], ["N", 0.085, 0.2626, 0.963], ["N", 0.2176, 0.0272, 0.7031], ["O", 0.6863, 0.0183, 0.6582], ["O", 0.6743, 0.8241, 0.6118], ["N", 0.8635, 0.6643, 0.9621], ["B", 0.301, 0.498, 0.8374], ["Si", 0.4523, 0.4387, 0.676], ["O", 0.6534, 0.5528, 0.9017], ["N", 0.862, 0.519, 0.7699], ["O", 0.3281, 0.9878, 0.6587], ["O", 0.0234, 0.4516, 0.7372], ["O", 0.7933, 0.131, 0.9664], ["O", 0.7766, 0.8244, 0.6546], ["N", 0.9264, 0.2745, 0.9141], ["B", 0.8729, 0.8746, 0.7724], ["O", 0.587, 0.3332, 0.8665], ["N", 0.0364, 0.4832, 0.6146], ["N", 0.7719, 0.3345, 0.8202], ["N", 0.0305, 0.8443, 0.6561], ["O", 0.2997, 0.8674, 0.9209], ["B", 0.7846, 0.922, 0.7311], ["O", 0.6946, 0.6299, 0.7192], ["N", 0.8264, 0.6308, 0.8169], ["N", 0.9308, 0.2754, 0.6901], ["O", 0.8849, 0.5706, 0.6509], ["B", 0.9304, 0.1533, 0.8473], ["Si", 0.0782, 0.3922, 0.711], ["O", 0.9564, 0.1301, 0.8746], ["N", 0.9302, 0.7054, 0.8743], ["O", 0.4377, 0.5156, 0.7052], ["O", 0.3553, 0.2603, 0.6733], ["O", 0.2209, 0.8597, 0.6115], ["O", 0.0223, 0.1122, 0.9203], ["N", 0.8385, 0.2081, 0.6144], ["Si", 0.9276, 0.3838, 0.8418], ["O", 0.488, 0.5169, 0.6113], ["N", 0.1809, 0.0882, 0.7554], ["O", 0.0555, 0.547, 0.8467], ["O", 0.8006, 0.7918, 0.9203], ["Si", 0.7521, 0.3566, 0.7855], ["Si", 0.1836, 0.6788, 0.8267], ["Si", 0.5126, 0.6926, 0.9515], ["Si", 0.8378, 0.4934, 0.9454], ["O", 0.5679, 0.7691, 0.6873], ["N", 0.3107, 0.405, 0.7623], ["B", 0.1865, 0.028, 0.732], ["Si", 0.7431, 0.5312, 0.7023], ["Si", 0.9529, 0.6777, 0.7921], ["N", 0.6359, 0.8051, 0.7405], ["N", 0.3572, 0.6914, 0.9619], ["N", 0.7439, 0.841, 0.7896], ["N", 0.6585, 0.8564, 0.965], ["B", 0.1805, 0.5814, 0.6277], ["O", 0.9523, 0.8102, 0.7733], ["O", 0.7494, 0.7888, 0.8492], ["O", 0.3179, 0.4133, 0.8519], ["N", 0.5421, 0.6957, 0.9161], ["N", 0.5412, 0.8377, 0.8243], ["N", 0.5235, 0.0391, 0.6157], ["O", 0.3312, 0.1724, 0.9655], ["B", 0.1836, 0.8648, 0.9354], ["N", 0.9897, 0.9847, 0.9639], ["O", 0.1948, 0.5415, 0.6958], ["B", 0.9714, 0.1757, 0.9016], ["Si", 0.3581, 0.8483, 0.952], ["N", 0.7529, 0.3755, 0.9153], ["B", 0.3989, 0.23, 0.9419], ["N", 0.8342, 0.7113, 0.6173], ["B", 0.6717, 0.6776, 0.9117], ["N", 0.0346, 0.1029, 0.6604], ["O", 0.6686, 0.3787, 0.6142], ["B", 0.0394, 0.1192, 0.949], ["N", 0.1069, 0.2918, 0.6164], ["B", 0.9918, 0.3302, 0.6181], ["B", 0.3976, 0.5482, 0.6267], ["N", 0.3192, 0.6165, 0.6149], ["B", 0.829, 0.3175, 0.8997], ["N", 0.4545, 0.2811, 0.9181], ["B", 0.4407, 0.7076, 0.8094], ["O", 0.98, 0.6069, 0.9199], ["Si", 0.2474, 0.2586, 0.742], ["N", 0.5218, 0.9953, 0.9637], ["N", 0.7019, 0.2654, 0.6592], ["N", 0.2982, 0.6045, 0.8212], ["B", 0.1905, 0.6484, 0.681], ["O", 0.2963, 0.8232, 0.8455], ["Si", 0.6594, 0.2513, 0.8497], ["Si", 0.9284, 0.8267, 0.9431], ["N", 0.4787, 0.6693, 0.7827], ["Si", 0.9601, 0.3035, 0.9492], ["Si", 0.6052, 0.3796, 0.8998], ["Si", 0.7597, 0.2505, 0.6922], ["B", 0.9245, 0.7084, 0.6417], ["B", 0.6213, 0.7752, 0.7706], ["N", 0.1191, 0.7137, 0.7986], ["O", 0.3843, 0.5064, 0.6541], ["Si", 0.8407, 0.7046, 0.8466], ["B", 0.661, 0.2299, 0.7354], ["N", 0.0213, 0.0175, 0.6168], ["N", 0.8117, 0.2949, 0.8696], ["O", 0.8307, 0.0445, 0.8309], ["N", 0.6345, 0.4797, 0.6718], ["Si", 0.1824, 0.8952, 0.6779], ["B", 0.6564, 0.9917, 0.9622], ["O", 0.8929, 0.9669, 0.7501], ["O", 0.1798, 0.6403, 0.6526], ["B", 0.0609, 0.1544, 0.6305]]}, "structure_after_r2scan": {"lattice_angstrom": [[9.228, 5.328, 0.0], [-9.228, 5.328, 0.0], [0.0, 0.0, 47.345]], "sites_fractional": [["Si", 0.005, 0.4988, 0.5787], ["Si", 0.1773, 0.8367, 0.5777], ["Si", 0.0049, 0.9992, 0.5807], ["Si", 0.1579, 0.3242, 0.5797], ["Si", 0.3327, 0.6577, 0.5792], ["Si", 0.3358, 0.1649, 0.5785], ["Si", 0.4977, 0.5016, 0.5773], ["Si", 0.6682, 0.8318, 0.5773], ["Si", 0.5077, 0.0064, 0.5789], ["Si", 0.6684, 0.3425, 0.58], ["Si", 0.8355, 0.6734, 0.5809], ["Si", 0.8321, 0.1698, 0.5782], ["C", 0.17, 0.6662, 0.5658], ["C", 0.34, 0.0027, 0.5642], ["C", 0.1685, 0.1651, 0.5663], ["C", 0.3282, 0.4928, 0.5647], ["C", 0.5001, 0.8325, 0.5668], ["C", 0.5004, 0.3348, 0.5661], ["C", 0.6686, 0.666, 0.5649], ["C", 0.8364, 0.0015, 0.5664], ["C", 0.6685, 0.173, 0.5654], ["C", 0.8379, 0.5053, 0.5675], ["C", 0.0053, 0.8342, 0.5667], ["C", 0.999, 0.3318, 0.5641], ["Si", 0.1672, 0.6662, 0.5258], ["Si", 0.3348, 0.0007, 0.5252], ["Si", 0.1669, 0.1667, 0.5261], ["Si", 0.3314, 0.4979, 0.5254], ["Si", 0.4993, 0.8329, 0.5261], ["Si", 0.4998, 0.3332, 0.5258], ["Si", 0.6675, 0.6663, 0.5255], ["Si", 0.8345, 0.0007, 0.5261], ["Si", 0.6668, 0.1681, 0.5257], ["Si", 0.8342, 0.5012, 0.5264], ["Si", 0.0007, 0.8335, 0.5262], ["Si", 0.9999, 0.3329, 0.5252], ["C", 0.1667, 0.5, 0.5125], ["C", 0.3333, 0.8333, 0.5125], ["C", 0.1667, 1.0, 0.5125], ["C", 0.3333, 0.3333, 0.5125], ["C", 0.5, 0.6667, 0.5125], ["C", 0.5, 0.1667, 0.5125], ["C", 0.6667, 0.5, 0.5125], ["C", 0.8333, 0.8333, 0.5125], ["C", 0.6667, 1.0, 0.5125], ["C", 0.8333, 0.3333, 0.5125], ["C", 0.0, 0.6667, 0.5125], ["C", 0.0, 0.1667, 0.5125], ["Si", 0.1667, 0.5, 0.4725], ["Si", 0.3333, 0.8333, 0.4725], ["Si", 0.1667, 1.0, 0.4725], ["Si", 0.3333, 0.3333, 0.4725], ["Si", 0.5, 0.6667, 0.4725], ["Si", 0.5, 0.1667, 0.4725], ["Si", 0.6667, 0.5, 0.4725], ["Si", 0.8333, 0.8333, 0.4725], ["Si", 0.6667, 1.0, 0.4725], ["Si", 0.8333, 0.3333, 0.4725], ["Si", 0.0, 0.6667, 0.4725], ["Si", 0.0, 0.1667, 0.4725], ["C", 0.1667, 0.6667, 0.4591], ["C", 0.3333, 0.0, 0.4591], ["C", 0.1667, 0.1667, 0.4591], ["C", 0.3333, 0.5, 0.4591], ["C", 0.5, 0.8333, 0.4591], ["C", 0.5, 0.3333, 0.4591], ["C", 0.6667, 0.6667, 0.4591], ["C", 0.8333, 0.0, 0.4591], ["C", 0.6667, 0.1667, 0.4591], ["C", 0.8333, 0.5, 0.4591], ["C", 0.0, 0.8333, 0.4591], ["C", 0.0, 0.3333, 0.4591], ["Si", 0.1667, 0.6667, 0.4193], ["Si", 0.3333, 0.0, 0.4193], ["Si", 0.1667, 0.1667, 0.4193], ["Si", 0.3333, 0.5, 0.4193], ["Si", 0.5, 0.8333, 0.4193], ["Si", 0.5, 0.3333, 0.4193], ["Si", 0.6667, 0.6667, 0.4193], ["Si", 0.8333, 0.0, 0.4193], ["Si", 0.6667, 0.1667, 0.4193], ["Si", 0.8333, 0.5, 0.4193], ["Si", 0.0, 0.8333, 0.4193], ["Si", 0.0, 0.3333, 0.4193], ["C", 1.0, 0.5, 0.4061], ["C", 0.1667, 0.8333, 0.4061], ["C", 0.0, 0.0, 0.4061], ["C", 0.1667, 0.3333, 0.4061], ["C", 0.3333, 0.6667, 0.4061], ["C", 0.3333, 0.1667, 0.4061], ["C", 0.5, 0.5, 0.4061], ["C", 0.6667, 0.8333, 0.4061], ["C", 0.5, 1.0, 0.4061], ["C", 0.6667, 0.3333, 0.4061], ["C", 0.8333, 0.6667, 0.4061], ["C", 0.8333, 0.1667, 0.4061], ["Si", 1.0, 0.5, 0.3661], ["Si", 0.1667, 0.8333, 0.3661], ["Si", 0.0, 0.0, 0.3661], ["Si", 0.1667, 0.3333, 0.3661], ["Si", 0.3333, 0.6667, 0.3661], ["Si", 0.3333, 0.1667, 0.3661], ["Si", 0.5, 0.5, 0.3661], ["Si", 0.6667, 0.8333, 0.3661], ["Si", 0.5, 1.0, 0.3661], ["Si", 0.6667, 0.3333, 0.3661], ["Si", 0.8333, 0.6667, 0.3661], ["Si", 0.8333, 0.1667, 0.3661], ["C", 0.1667, 0.6667, 0.3528], ["C", 0.3333, 0.0, 0.3528], ["C", 0.1667, 0.1667, 0.3528], ["C", 0.3333, 0.5, 0.3528], ["C", 0.5, 0.8333, 0.3528], ["C", 0.5, 0.3333, 0.3528], ["C", 0.6667, 0.6667, 0.3528], ["C", 0.8333, 0.0, 0.3528], ["C", 0.6667, 0.1667, 0.3528], ["C", 0.8333, 0.5, 0.3528], ["C", 0.0, 0.8333, 0.3528], ["C", 0.0, 0.3333, 0.3528], ["H", 0.1667, 0.6667, 0.3302], ["H", 0.3333, 0.0, 0.3302], ["H", 0.1667, 0.1667, 0.3302], ["H", 0.3333, 0.5, 0.3302], ["H", 0.5, 0.8333, 0.3302], ["H", 0.5, 0.3333, 0.3302], ["H", 0.6667, 0.6667, 0.3302], ["H", 0.8333, 0.0, 0.3302], ["H", 0.6667, 0.1667, 0.3302], ["H", 0.8333, 0.5, 0.3302], ["H", 0.0, 0.8333, 0.3302], ["H", 0.0, 0.3333, 0.3302], ["Si", 0.991, 0.491, 0.999], ["Si", 0.1661, 0.8333, 0.9998], ["Si", 0.9956, 0.9936, 0.0002], ["Si", 0.1499, 0.3177, 0.9981], ["Si", 0.3304, 0.666, 0.9991], ["Si", 0.3322, 0.1677, 0.0006], ["Si", 0.4993, 0.5061, 0.9991], ["Si", 0.6656, 0.8348, 0.0016], ["Si", 0.4998, 0.0014, 0.001], ["Si", 0.6681, 0.3427, 0.9994], ["Si", 0.8362, 0.6637, 0.9984], ["Si", 0.8249, 0.1607, 0.0024], ["C", 0.1618, 0.6621, 0.0119], ["C", 0.3332, 0.0016, 0.0133], ["C", 0.1632, 0.1622, 0.0129], ["C", 0.3244, 0.4936, 0.0108], ["C", 0.4964, 0.8317, 0.0146], ["C", 0.4979, 0.3368, 0.0122], ["C", 0.6685, 0.6676, 0.0127], ["C", 0.8321, 0.9991, 0.0143], ["C", 0.6635, 0.1702, 0.0133], ["C", 0.8338, 0.5008, 0.0141], ["C", 0.9988, 0.8309, 0.0131], ["C", 0.9941, 0.3286, 0.0135], ["Si", 0.1655, 0.6653, 0.0525], ["Si", 0.3336, 0.0003, 0.0532], ["Si", 0.166, 0.1661, 0.053], ["Si", 0.331, 0.4983, 0.0522], ["Si", 0.4988, 0.8326, 0.0536], ["Si", 0.4999, 0.3345, 0.0527], ["Si", 0.6674, 0.6668, 0.0529], ["Si", 0.8332, 0.9996, 0.0538], ["Si", 0.6659, 0.1677, 0.0533], ["Si", 0.8339, 0.5007, 0.0532], ["Si", 0.9997, 0.8325, 0.0529], ["Si", 0.9992, 0.3329, 0.0533], ["C", 0.1667, 0.5, 0.0664], ["C", 0.3333, 0.8333, 0.0664], ["C", 0.1667, 1.0, 0.0664], ["C", 0.3333, 0.3333, 0.0664], ["C", 0.5, 0.6667, 0.0664], ["C", 0.5, 0.1667, 0.0664], ["C", 0.6667, 0.5, 0.0664], ["C", 0.8333, 0.8333, 0.0664], ["C", 0.6667, 1.0, 0.0664], ["C", 0.8333, 0.3333, 0.0664], ["C", 0.0, 0.6667, 0.0664], ["C", 0.0, 0.1667, 0.0664], ["Si", 0.1667, 0.5, 0.1064], ["Si", 0.3333, 0.8333, 0.1064], ["Si", 0.1667, 1.0, 0.1064], ["Si", 0.3333, 0.3333, 0.1064], ["Si", 0.5, 0.6667, 0.1064], ["Si", 0.5, 0.1667, 0.1064], ["Si", 0.6667, 0.5, 0.1064], ["Si", 0.8333, 0.8333, 0.1064], ["Si", 0.6667, 1.0, 0.1064], ["Si", 0.8333, 0.3333, 0.1064], ["Si", 0.0, 0.6667, 0.1064], ["Si", 0.0, 0.1667, 0.1064], ["C", 0.1667, 0.6667, 0.1197], ["C", 0.3333, 0.0, 0.1197], ["C", 0.1667, 0.1667, 0.1197], ["C", 0.3333, 0.5, 0.1197], ["C", 0.5, 0.8333, 0.1197], ["C", 0.5, 0.3333, 0.1197], ["C", 0.6667, 0.6667, 0.1197], ["C", 0.8333, 0.0, 0.1197], ["C", 0.6667, 0.1667, 0.1197], ["C", 0.8333, 0.5, 0.1197], ["C", 0.0, 0.8333, 0.1197], ["C", 0.0, 0.3333, 0.1197], ["Si", 0.1667, 0.6667, 0.1596], ["Si", 0.3333, 0.0, 0.1596], ["Si", 0.1667, 0.1667, 0.1596], ["Si", 0.3333, 0.5, 0.1596], ["Si", 0.5, 0.8333, 0.1596], ["Si", 0.5, 0.3333, 0.1596], ["Si", 0.6667, 0.6667, 0.1596], ["Si", 0.8333, 0.0, 0.1596], ["Si", 0.6667, 0.1667, 0.1596], ["Si", 0.8333, 0.5, 0.1596], ["Si", 0.0, 0.8333, 0.1596], ["Si", 0.0, 0.3333, 0.1596], ["C", 1.0, 0.5, 0.1727], ["C", 0.1667, 0.8333, 0.1727], ["C", 0.0, 0.0, 0.1727], ["C", 0.1667, 0.3333, 0.1727], ["C", 0.3333, 0.6667, 0.1727], ["C", 0.3333, 0.1667, 0.1727], ["C", 0.5, 0.5, 0.1727], ["C", 0.6667, 0.8333, 0.1727], ["C", 0.5, 1.0, 0.1727], ["C", 0.6667, 0.3333, 0.1727], ["C", 0.8333, 0.6667, 0.1727], ["C", 0.8333, 0.1667, 0.1727], ["Si", 1.0, 0.5, 0.2127], ["Si", 0.1667, 0.8333, 0.2127], ["Si", 0.0, 0.0, 0.2127], ["Si", 0.1667, 0.3333, 0.2127], ["Si", 0.3333, 0.6667, 0.2127], ["Si", 0.3333, 0.1667, 0.2127], ["Si", 0.5, 0.5, 0.2127], ["Si", 0.6667, 0.8333, 0.2127], ["Si", 0.5, 1.0, 0.2127], ["Si", 0.6667, 0.3333, 0.2127], ["Si", 0.8333, 0.6667, 0.2127], ["Si", 0.8333, 0.1667, 0.2127], ["C", 0.1667, 0.6667, 0.226], ["C", 0.3333, 0.0, 0.226], ["C", 0.1667, 0.1667, 0.226], ["C", 0.3333, 0.5, 0.226], ["C", 0.5, 0.8333, 0.226], ["C", 0.5, 0.3333, 0.226], ["C", 0.6667, 0.6667, 0.226], ["C", 0.8333, 0.0, 0.226], ["C", 0.6667, 0.1667, 0.226], ["C", 0.8333, 0.5, 0.226], ["C", 0.0, 0.8333, 0.226], ["C", 0.0, 0.3333, 0.226], ["H", 0.1667, 0.6667, 0.2486], ["H", 0.3333, 0.0, 0.2486], ["H", 0.1667, 0.1667, 0.2486], ["H", 0.3333, 0.5, 0.2486], ["H", 0.5, 0.8333, 0.2486], ["H", 0.5, 0.3333, 0.2486], ["H", 0.6667, 0.6667, 0.2486], ["H", 0.8333, 0.0, 0.2486], ["H", 0.6667, 0.1667, 0.2486], ["H", 0.8333, 0.5, 0.2486], ["H", 0.0, 0.8333, 0.2486], ["H", 0.0, 0.3333, 0.2486], ["N", 0.2037, 0.8452, 0.9648], ["Si", 0.9718, 0.1333, 0.6937], ["B", 0.3136, 0.1766, 0.6999], ["B", 0.7516, 0.779, 0.627], ["O", 0.9879, 0.2752, 0.8346], ["B", 0.3633, 0.5195, 0.7736], ["Si", 0.7019, 0.8939, 0.6754], ["O", 0.9107, 0.6112, 0.7122], ["O", 0.3689, 0.2599, 0.7234], ["Si", 0.3497, 0.0051, 0.626], ["Si", 0.6796, 0.1272, 0.6357], ["Si", 0.449, 0.8952, 0.8507], ["O", 0.5194, 0.0706, 0.8459], ["B", 0.0125, 0.9648, 0.6465], ["N", 0.7304, 0.3658, 0.7173], ["Si", 0.5586, 0.6675, 0.7142], ["B", 0.5172, 0.7771, 0.8972], ["N", 0.5082, 0.8711, 0.8822], ["O", 0.6818, 0.3826, 0.9662], ["N", 0.8161, 0.9716, 0.7034], ["O", 0.6311, 0.1177, 0.7148], ["O", 0.3356, 0.1412, 0.6131], ["O", 0.073, 0.8766, 0.924], ["N", 0.953, 0.4444, 0.963], ["N", 0.6311, 0.2119, 0.7643], ["O", 0.5094, 0.5484, 0.9651], ["Si", 0.6955, 0.8641, 0.8248], ["Si", 0.7109, 0.4185, 0.647], ["O", 0.1868, 0.7583, 0.6933], ["N", 0.107, 0.2472, 0.7177], ["B", 0.9482, 0.6524, 0.895], ["Si", 0.8899, 0.4922, 0.7371], ["N", 0.0824, 0.261, 0.9629], ["N", 0.2076, 0.0179, 0.7039], ["O", 0.6801, 0.0111, 0.658], ["O", 0.6707, 0.8212, 0.6117], ["N", 0.8622, 0.6631, 0.9621], ["B", 0.2823, 0.513, 0.8448], ["Si", 0.4437, 0.4292, 0.6765], ["O", 0.6516, 0.5475, 0.9028], ["N", 0.8423, 0.5065, 0.7703], ["O", 0.3211, 0.9822, 0.6591], ["O", 0.0028, 0.4341, 0.7385], ["O", 0.7905, 0.1288, 0.9663], ["O", 0.7639, 0.8132, 0.655], ["N", 0.9194, 0.2684, 0.9137], ["B", 0.8503, 0.8631, 0.7738], ["O", 0.5776, 0.3279, 0.8667], ["N", 0.0341, 0.4794, 0.6144], ["N", 0.7529, 0.318, 0.8203], ["N", 0.0239, 0.8388, 0.6564], ["O", 0.2957, 0.8641, 0.9206], ["B", 0.7683, 0.9117, 0.7321], ["O", 0.6905, 0.6307, 0.7174], ["N", 0.8009, 0.6117, 0.8175], ["N", 0.9182, 0.2663, 0.6907], ["O", 0.8767, 0.5646, 0.651], ["B", 0.9135, 0.1414, 0.8476], ["Si", 0.0639, 0.3805, 0.7124], ["O", 0.9463, 0.1207, 0.8746], ["N", 0.922, 0.7075, 0.8733], ["O", 0.4297, 0.5071, 0.7053], ["O", 0.3477, 0.2505, 0.6747], ["O", 0.2193, 0.8547, 0.6115], ["O", 0.0189, 0.1101, 0.9203], ["N", 0.8334, 0.2058, 0.6145], ["Si", 0.9093, 0.369, 0.8418], ["O", 0.4864, 0.5159, 0.6114], ["N", 0.1656, 0.0752, 0.7558], ["O", 0.0327, 0.5337, 0.8473], ["O", 0.7967, 0.7889, 0.9203], ["Si", 0.7323, 0.3436, 0.7858], ["Si", 0.1611, 0.6676, 0.8275], ["Si", 0.5087, 0.6888, 0.9512], ["Si", 0.8329, 0.4908, 0.9446], ["O", 0.554, 0.7623, 0.6874], ["N", 0.2884, 0.3924, 0.7634], ["B", 0.1704, 0.0135, 0.7328], ["Si", 0.7352, 0.5253, 0.7023], ["Si", 0.9307, 0.6646, 0.7931], ["N", 0.6189, 0.7921, 0.7411], ["N", 0.3539, 0.6891, 0.9617], ["N", 0.7207, 0.8287, 0.7905], ["N", 0.6547, 0.8537, 0.9648], ["B", 0.1765, 0.575, 0.6283], ["O", 0.9284, 0.7968, 0.7744], ["O", 0.7263, 0.7741, 0.8499], ["O", 0.297, 0.4525, 0.8654], ["N", 0.5377, 0.6897, 0.916], ["N", 0.5184, 0.8254, 0.8254], ["N", 0.5191, 0.036, 0.6157], ["O", 0.3274, 0.1722, 0.9656], ["B", 0.18, 0.862, 0.9352], ["N", 0.9872, 0.983, 0.9638], ["O", 0.183, 0.5327, 0.6985], ["B", 0.9649, 0.1703, 0.9012], ["Si", 0.3551, 0.8463, 0.9516], ["N", 0.7439, 0.3662, 0.9154], ["B", 0.3944, 0.2279, 0.9418], ["N", 0.8302, 0.7083, 0.6173], ["B", 0.6682, 0.6735, 0.9118], ["N", 0.0235, 0.0953, 0.6607], ["O", 0.6639, 0.3752, 0.6141], ["B", 0.0372, 0.1178, 0.9487], ["N", 0.0993, 0.286, 0.6166], ["B", 0.9862, 0.3265, 0.6187], ["B", 0.3928, 0.5428, 0.6271], ["N", 0.3159, 0.6124, 0.6152], ["B", 0.8177, 0.3068, 0.8996], ["N", 0.444, 0.2753, 0.9175], ["B", 0.419, 0.6952, 0.8106], ["O", 0.9672, 0.6027, 0.9187], ["Si", 0.23, 0.2458, 0.7433], ["N", 0.5186, 0.9929, 0.9635], ["N", 0.6934, 0.2586, 0.6592], ["N", 0.2761, 0.5919, 0.8221], ["B", 0.1817, 0.6374, 0.6824], ["O", 0.2742, 0.8095, 0.8472], ["Si", 0.6423, 0.2376, 0.8501], ["Si", 0.9255, 0.825, 0.9428], ["N", 0.4568, 0.6587, 0.7835], ["Si", 0.9585, 0.3027, 0.9485], ["Si", 0.5979, 0.3731, 0.9], ["Si", 0.7474, 0.2425, 0.6927], ["B", 0.9178, 0.7032, 0.642], ["B", 0.6, 0.7625, 0.7713], ["N", 0.0978, 0.7038, 0.7995], ["O", 0.3736, 0.4921, 0.6538], ["Si", 0.82, 0.6928, 0.8465], ["B", 0.6434, 0.2183, 0.7356], ["N", 0.0174, 0.0136, 0.617], ["N", 0.7947, 0.2782, 0.8698], ["O", 0.8095, 0.0313, 0.8321], ["N", 0.6258, 0.4722, 0.6717], ["Si", 0.1754, 0.889, 0.6784], ["B", 0.6528, 0.9885, 0.9616], ["O", 0.8736, 0.9585, 0.7516], ["O", 0.173, 0.6217, 0.6541], ["B", 0.0538, 0.1491, 0.631]]}, "definitions": "The barrier for holes is the channel's valence edge less the insulator's, and that for electrons is the insulator's conduction edge less the channel's. By our own rule, the glass's valence edge passes over one filled level for every 20 anions, which in oxides usually puts it 0.2 to 0.7 eV under the highest, and with nitrogen can put it further. Its conduction edge passes over up to as many empty levels that are spread over fewer than ten atoms.", "run_times": ["r²SCAN and HSE06 on the channel's crystal (8 atoms): 8 s on 16 vCPUs (Intel Xeon).", "melt, quench and vibrations of the glass with PET-MAD, 6 runs (134 atoms): 2,692 to 3,942 s each on 4 vCPUs (AMD EPYC).", "r²SCAN relaxation of the glass in the DFT code, 6 runs (134 atoms): 124 to 502 s each on 16 vCPUs (AMD EPYC, Intel Xeon).", "levels of the glass in the DFT code, once with HSE06 and twice with dielectric-dependent PBE0, 6 runs (134 atoms): 276 to 557 s each on 16 vCPUs (AMD EPYC, Intel Xeon).", "melt and quench of the insulator on the channel with PET-MAD, 10 runs (307 atoms): 1,153 to 1,946 s each on 16 vCPUs (AMD EPYC, Intel Xeon).", "r²SCAN relaxation of the stack in the DFT code, 10 runs (403 atoms): 193 to 441 s each on 16 vCPUs (AMD EPYC, Intel Xeon)."]}